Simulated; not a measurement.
{"formula": "La2Hf2O7", "space_group": "Fd-3m", "property": "surface energy and band edges", "of": {"face": "(1 1 0)", "termination": "half a plane of LaHf, with 2 O at 0.34 Å beneath it as cut"}, "method": {"name": "r²SCAN on a slab, with HSE06 for the band edges that are marked so", "program": "dft", "known_error": "In our tests on ten faces, ionisation energies were on average 0.4 eV off in HSE06 and 0.8 in r²SCAN, and up to 1.1 and 1.7 too low (MgO), and seven faces' affinities 0.3 and 0.4 eV off on average, and up to 0.9 and 1.2; the surface energy is untested."}, "notes": ["The band edges are the crystal's own, and leave out the face's states in the gap.", "The cut leaves half of one plane on each side, and a face that ends in a whole plane can have very different values.", "The cut breaks 19.5 La–O (2.33 to 2.64 Å) and 7.3 Hf–O (2.09 Å) bonds per nm², for the two new faces together.", "The slab is bare and stoichiometric. A learned potential (PET-OMat) chose its cut and starting positions, from which r²SCAN relaxed it, with its middle held. A reconstruction may have been missed.", "The values leave out spin–orbit coupling.", "The remaining notes are on the crystal's structure and ground state.", "The gap in r²SCAN is typically 20 to 30% too narrow, by our tests."], "caution": "Some of these results are doubtful; see the notes after them.", "values": {"surface_energy_J_per_m2": 2.09, "ionisation_energy_eV": 4.33, "electron_affinity_eV": -0.43, "ionisation_energy_hse06_eV": 4.99, "electron_affinity_hse06_eV": -1.0, "gap_at_face_eV": 1.72, "filled_surface_states_above_valence_top_eV": 0.36, "empty_surface_states_below_conduction_bottom_eV": 2.68, "tensile_surface_stress_averaged_over_directions_N_per_m": -1.3, "outer_atoms_move_out_from_slab_middle_A": {"La": -0.06, "Hf": -0.19}}, "structure": {"origin_choice": 2, "cell": {"a": 10.773}, "sites": [["La", "16c", 0, 0, 0], ["Hf", "16d", 0.5, 0.5, 0.5], ["O", "8a", 0.125, 0.125, 0.125], ["O", "48f", 0.42, 0.125, 0.125]], "relaxed_in": "r²SCAN", "starting_structure": "a calculated one from the Materials Project", "slab": {"atoms": 110, "thickness_A": 19.0, "surface_cell": {"a": 7.62, "b": 10.77, "gamma": 90.0}}}, "ground_state": {"method": "r²SCAN", "program": "dft", "energy_above_hull_meV_per_atom": 0, "magnetic_order": "none"}, "notes_on_the_results": {"notes": ["Another cut of this face, which the learned potential puts about as low or lower, wasn't calculated to the end or failed a check.", "The remaining notes are on the crystal's structure and ground state.", "Learned potentials relaxed some other structures of this formula and put them higher, and DFT didn't calculate them, so one may still be lower."]}, "run_times": {"this_property": ["The learned potential PET-OMat, first guess at the structure, which DFT may not use (22 atoms): 12 s on 4 vCPUs (Intel Xeon).", "The learned potential PET-OMat, screening and relaxations of candidate slabs, 6 runs: from 70 s (at most 128 atoms, 1 face) to 8.8 min (at most 200 atoms, 1 face) on 16 vCPUs, summing to 27 min.", "r²SCAN single point, 19 runs: from 14 s (22 atoms, 66 k-points) to 18 min (176 atoms, 24 k-points, cell with vacuum) on 16 vCPUs, summing to 65 min.", "r²SCAN single point, 4 runs (22 atoms): from 12 s (40 k-points) to 42 s (90 k-points) on 4 vCPUs (AMD EPYC), summing to 85 s.", "r²SCAN single point, 4 runs (176 atoms, cell with vacuum): from 12 min to 15 min (both of those: 30 k-points) on 32 vCPUs, summing to 53 min.", "r²SCAN relaxation in a fixed cell, 2 runs (6 k-points, cell with vacuum): 64 s (66 atoms, 6 steps) and 1.9 min (110 atoms, 7 steps) on 16 vCPUs (AMD EPYC).", "r²SCAN single point with band energies (110 atoms, 6 k-points, bands at 14 k-points, cell with vacuum): 3.2 min on 16 vCPUs (AMD EPYC).", "r²SCAN single point with band energies, 2 runs (22 atoms, bands at 1 k-point): 8 s (3×3×3 k-mesh) and 9 s (16 k-points) on 4 vCPUs (AMD EPYC).", "HSE06 single point with band energies (22 atoms, 16 k-points, bands at 1 k-point): 19 s on 16 vCPUs (Intel Xeon).", "HSE06 single point (66 atoms, 4 k-points, cell with vacuum): 2.4 h on 16 vCPUs (AMD EPYC).", "Together these used 94 vCPU-hours.", "These runs were for 8 cuts of its faces together."]}}